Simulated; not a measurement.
{"formula": "CsMgH3", "space_group": "R-3m", "property": "band gap under pressure", "method": {"name": "r²SCAN, from cells of slightly less and more volume with the shape and atoms relaxed, at 0 K", "program": "dft", "known_error": "In our tests of r²SCAN on nine mostly stiff crystals without moments, the gap's dE/d ln V was on average 1.0 eV from the measured one and its dE/dP 7 meV per GPa, though a soft crystal's error per GPa can be many times that."}, "notes": ["The remaining notes are on the crystal's structure and ground state.", "The measured crystal that matches it was made under high pressure, and may be only metastable at normal pressure.", "The gap in r²SCAN is typically 20 to 30% too narrow, by our tests."], "values": {"gap_slope_with_pressure_meV_per_GPa": 117, "gap_slope_with_log_volume_eV": -2.93, "least_direct_gap_slope_with_log_volume_eV": -2.95, "hydrostatic_bulk_modulus_GPa": 24.9}, "structure": {"cell": {"a": 6.232, "c": 22.249}, "sites": [["Cs", "3a", 0, 0, 0], ["Cs", "6c", 0, 0, 0.2132], ["Mg", "3b", 0, 0, 0.5], ["Mg", "6c", 0, 0, 0.3791], ["H", "9e", 0.5, 0, 0], ["H", "18h", 0.1362, 0.8638, 0.5591]], "relaxed_in": "r²SCAN", "starting_structure": "a measured one, of the deuterated compound, from the Crystallography Open Database"}, "ground_state": {"method": "r²SCAN", "program": "dft", "energy_above_hull_meV_per_atom": 0, "band_gap_eV": 3.28, "magnetic_order": "none"}, "notes_on_the_results": {"notes": ["With 2% less and more volume (steps of 0.02 in ln V), and the shape and atoms relaxed, the pressure changes by +0.52 and −0.47 GPa, which is a bulk modulus of 24.9 GPa. Each 1% of volume changes a by 0.35% and c by 0.29%.", "The r²SCAN gap changes by +59 meV when squeezed and by −58 meV when stretched, so dE/d ln V is −2.93 eV and dE/dP is 117.5 meV per GPa.", "The least direct gap changes by +60 meV when squeezed and by −58 meV when stretched, so its dE/d ln V is −2.95 eV and its dE/dP is 118.3 meV per GPa."]}, "run_times": {"this_property": ["r²SCAN relaxation in a fixed cell, 5 runs (15 atoms, 196 k-points): from 7 s (1 step) to 13 s (4 steps) on 16 vCPUs (AMD EPYC), summing to 49 s.", "r²SCAN single point with band energies, 3 runs (15 atoms, 49 k-points, bands at 27 k-points): 10 s each on 4 vCPUs (AMD EPYC), summing to 30 s.", "Together these used 15 vCPU-minutes."]}}